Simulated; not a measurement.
{"formula": "C12H16N6Zn", "space_group": "Fddd", "property": "Bader charges", "method": {"name": "r²SCAN+rVV10, with Bader's analysis of the density", "program": "our DFT code", "known_error": "In our tests on over 100 crystals, our DFT code's and VASP's mean charges of an element differed by 0.01 e in the median, and by about 0.3 e at most, in perchlorates, where our DFT code's match a calculation with all the electrons."}, "notes": ["Sites are numbered by element in the order of the structure's list, and are given only where an element's atoms differ by 0.05 e or more.", "A Bader charge is not an oxidation state: in a salt it's usually smaller, and in an alloy it also counts how the atoms share the space.", "Our own script averages the atoms' charges, and gives any maximum of the density on a bond between two like atoms of a non-metal or metalloid to those atoms.", "The remaining notes are on the crystal's structure and ground state.", "In a crystal of molecules, the gap in r²SCAN+rVV10 was typically 35 to 45% narrower than by G₀W₀ in our tests."], "values": {"mean_charges_e": {"Zn": 1.22, "C": 0.38, "N": -1.35, "H": 0.14}, "charges_of_unlike_sites_e": {"C1": 0.09, "C2": 0.88, "C3": -0.04, "C4": 0.7, "H1": 0.43, "H2": 0.05, "H3": 0.04, "H4": 0.06}, "mean_basin_volumes_Å3": {"Zn": 11.8, "C": 9.1, "N": 17.6, "H": 5.4}}, "structure": {"origin_choice": 2, "cell": {"a": 7.293, "b": 16.014, "c": 21.84}, "sites": [["Zn", "8a", 0.125, 0.125, 0.125], ["C", "16g", 0.125, 0.125, 0.2757], ["C", "16g", 0.125, 0.125, 0.3399], ["C", "32h", 0.0367, 0.0123, 0.7133], ["C", "32h", 0.0374, 0.0557, 0.2464], ["N", "16g", 0.125, 0.125, 0.3933], ["N", "32h", 0.0203, 0.0495, 0.187], ["H", "32h", 0.0383, 0.2443, 0.4246], ["H", "32h", 0.0744, 0.2923, 0.9379], ["H", "32h", 0.1064, 0.0593, 0.7407], ["H", "32h", 0.1325, 0.2635, 0.5701]], "relaxed_in": "r²SCAN+rVV10", "starting_structure": "a measured one from the Crystallography Open Database"}, "ground_state": {"method": "r²SCAN+rVV10", "program": "our DFT code", "energy_above_hull_meV_per_atom": 150, "magnetic_order": "none"}, "notes_on_the_results": {"notes": ["The remaining notes are on the crystal's structure and ground state.", "Its volume ends 6% smaller than in the measured structure from which it began. The calculation leaves out thermal and zero-point expansion."]}, "run_times": {"this_property": ["Our DFT code, r²SCAN+rVV10 single point with Bader charges (70 atoms, 75 k-points): 51 s on 16 vCPUs (Intel Xeon)."]}}